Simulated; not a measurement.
{"formula": "Zn(H2PO2)2·H2O", "space_group": "P2_1/c", "property": "effective masses", "method": {"name": "r²SCAN without spin–orbit coupling or phonons, as the bare bands' conductivity masses, averaged over each edge's carriers at 300 K", "program": "The DFT code and BoltzTraP2 26.3.1", "known_error": "In our tests against HSE06 with spin–orbit coupling, r²SCAN's mean masses were 8% off for the electrons of 12 semiconductors and 13% off for the holes of nine, which were mostly too light."}, "notes": ["A carrier's mass is the harmonic mean over directions.", "The distance to the next band is the least at one k-point, among the states within 0.1 eV of the edge.", "Coordinates of k are in the reciprocal axes of the conventional cell.", "The remaining notes are on the crystal's structure and ground state.", "The gap in r²SCAN is typically 20 to 30% too narrow, by our tests."], "structure": {"cell": {"a": 7.625, "b": 7.512, "c": 10.399, "beta": 105.15}, "sites": [["Zn", "4e", 0.1957, 0.0406, 0.1031], ["H", "4e", 0.1268, 0.6054, 0.1691], ["H", "4e", 0.1718, 0.0848, 0.4159], ["H", "4e", 0.1766, 0.6988, 0.4205], ["H", "4e", 0.3862, 0.6611, 0.4575], ["H", "4e", 0.4077, 0.1439, 0.8067], ["H", "4e", 0.3726, -0.0146, 0.6213], ["P", "4e", 0.0366, 0.1967, 0.34], ["P", "4e", 0.4704, 0.1306, 0.6911], ["O", "4e", 0.0348, 0.1332, 0.9196], ["O", "4e", 0.0626, 0.2197, 0.2011], ["O", "4e", 0.2798, 0.6635, 0.4933], ["O", "4e", 0.329, 0.5887, 0.7734], ["O", "4e", 0.417, 0.2016, 0.1075]], "relaxed_in": "r²SCAN", "starting_structure": "a measured one from the Crystallography Open Database"}, "values": {"electron_mass_mₑ": 1.5, "electron_masses_by_direction_mₑ": {"at 16° from the normal to the ab plane": 0.84, "at 16° from a": 1.6, "along b": 4.0}, "electron_density_of_states_mass_mₑ": 1.8, "effective_density_of_conduction_states_at_300_K_per_cm3": 6e+19, "conduction_bottom_at": "Γ", "distance_to_the_next_conduction_band_eV": 0.25, "hole_mass_mₑ": 2.9, "hole_masses_by_direction_mₑ": {"at 22° from the normal to the bc plane": 1.8, "along b": 2.3, "at 8° from [10−1]": 21}, "hole_density_of_states_mass_mₑ": 4.7, "effective_density_of_valence_states_at_300_K_per_cm3": 2.5e+20, "valence_top_at": "near k = (0.23, 0, −0.57)", "distance_to_the_next_valence_band_eV": 0.0}, "ground_state": {"method": "r²SCAN", "program": "dft", "energy_above_hull_meV_per_atom": 39, "magnetic_order": "none"}, "run_times": {"this_property": ["r²SCAN single point with band energies, 7 runs (56 atoms, 18 k-points): from 8 s (bands at 1 k-point) to 62 s (bands at 320 k-points) on 16 vCPUs (AMD EPYC), summing to 4.2 min.", "BoltzTraP2, band interpolation and Boltzmann transport (56 atoms, 9 bands, 642 irreducible k-points): 20 s on 4 vCPUs (AMD EPYC).", "Together these used 68 vCPU-minutes."]}}